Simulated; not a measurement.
{"formula": "AlAs", "space_group": "F-43m", "property": "a dopant's or impurity's charge states, levels and formation energy", "of": {"defect": "interstitial C"}, "series": ["Guests between the atoms in AlAs (F-43m)", "C between the atoms in different crystals"], "results": {"r²SCAN": {"method": {"name": "r²SCAN supercell at one k-point, searched from several starting structures in PBEsol, corrected for its size, and set against HSE06's band edges, with the energies of the states that are stable or nearly so from a larger supercell of 128 atoms", "program": "VASP 6.6.1 for the supercells and the alignment of the band edges, and our DFT code for the host's permittivities, gap in HSE06 and competing phases, with our own scripts for the search, the relaxations and the size correction", "known_error": "As it's run here, against 10 measured levels of interstitials (all in Si or Ge), this method was 0.08 eV off on average, or 7% of the gap (18% at worst), where guessing mid-gap is 27% off. Any that it didn't find in the gap (2) count as at its edge. That passed our mark. The tests of the method as it's run here weren't blind: the calculation, and our rules for which values count, were refined after results on those cases had been seen, though nothing was fitted to them. Formation energies were checked only for 8 interstitial 3d metals in Si, and were 0.43 eV (16%) from measured ones on average, and mostly too low.", "formation_energies": "They are VASP's, all raised by 0.04 eV, which is our DFT code's difference from it on single points at a charge of 0, each with its own elements. That is because VASP's PAW files here are lighter."}, "values": {"host_band_gap_in_HSE06_eV": 2.09, "stable_charges": [1, 0, -1, -2], "transition_levels": [{"charges": "+1/0", "above_valence_band_eV": 0.59, "below_conduction_band_eV": 1.5}, {"charges": "0/-1", "above_valence_band_eV": 1.55, "below_conduction_band_eV": 0.54}, {"charges": "-1/-2", "above_valence_band_eV": 1.74, "below_conduction_band_eV": 0.35}], "formation_energy_with_fermi_level_at_valence_band_top_eV": {"+2": 3.88, "+1": 3.86, "0": 4.45, "-1": 6.0, "-2": 7.75}, "formation_energy_with_fermi_level_in_mid_gap_eV": 4.45, "growth_for_these_energies": {"favours_the_defect": "most", "chemical_potentials_from_elements_at_0_K_eV": {"C": 0.0}, "in_equilibrium_with": ["elemental C"]}, "unpaired_electrons": {"+1": 1, "0": 2, "-1": 1, "-2": 0}, "capture_of_a_carrier": {"charge_before": 1, "captures": "electron", "zero_phonon_line_eV": 1.5, "relaxation_energy_eV": 0.25, "mean_phonon_energy_meV": 55, "huang_rhys_factor": null, "classical_barrier_to_nonradiative_capture_eV": 1.58, "emission_peak_if_radiative_eV": 1.25, "emission_width_at_300_K_eV": 0.31}}, "bader_charges": {"method": "Bader's partition of r²SCAN's density in our DFT code, on VASP's structures and spins, in units of e. They are usually much smaller than formal charges.", "by_the_cell's_charge": {"+1": {"guest": -1.71, "nearest_neighbours": [{"element": "Al", "count": 2, "mean_charge": 2.19, "in_the_perfect_crystal": 2.11}, {"element": "As", "count": 1, "mean_charge": -0.29, "in_the_perfect_crystal": -2.11}]}, "0": {"guest": -1.75, "nearest_neighbours": [{"element": "Al", "count": 2, "mean_charge": 2.21, "in_the_perfect_crystal": 2.11}, {"element": "As", "count": 1, "mean_charge": -0.69, "in_the_perfect_crystal": -2.11}]}, "−1": {"guest": -2.35, "nearest_neighbours": [{"element": "Al", "count": 3, "mean_charge": 2.18, "in_the_perfect_crystal": 2.11}, {"element": "As", "count": 1, "mean_charge": -0.68, "in_the_perfect_crystal": -2.11}]}, "−2": {"guest": -2.41, "nearest_neighbours": [{"element": "Al", "count": 3, "mean_charge": 2.19, "in_the_perfect_crystal": 2.11}, {"element": "As", "count": 1, "mean_charge": -1.14, "in_the_perfect_crystal": -2.11}]}}}, "second_code": {"method": "Our DFT code repeated the stable states in r²SCAN as single points on VASP's structures and spins, with its own PAW files and its own energies of the elements. It then searched each for a lower electronic state, with the spin free and the atoms held. The structures, the band edges, any change in a larger supercell and any hydrogen-like estimate are taken from the first calculation, so those aren't checked.", "levels_above_valence_band": {"(+1/0)": {"VASP_eV": 0.59, "dft_eV": 0.59, "difference_as_percent_of_the_gap": 0.0}, "(0/−1)": {"VASP_eV": 1.55, "dft_eV": 1.53, "difference_as_percent_of_the_gap": -1.0}, "(−1/−2)": {"VASP_eV": 1.74, "dft_eV": 1.73, "difference_as_percent_of_the_gap": -0.4}}, "formation_energy_from_the_elements_in_mid_gap": {"VASP_eV": 4.41, "dft_eV": 4.45, "difference_as_percent": 0.9}, "search_by_charge": {"+1": "It found no state more than 0.05 eV lower.", "0": "It found no state more than 0.05 eV lower.", "−1": "It found no state more than 0.05 eV lower.", "−2": "It found no state more than 0.05 eV lower."}}, "g0w0": {"method": "Our DFT code ran G₀W₀ from r²SCAN, without spin–orbit coupling, on the host's own cell, with a k-mesh of 4×4×4, and on the defect's closed shells, with the supercell's 54 sites and one k-point. A closed shell's quasiparticle gives the level with the atoms held, and our own code corrects that for the cell's size, taking its charge as a point. VASP's energy of the relaxation that follows is added where an electron leaves, and subtracted where one arrives. A level that takes several electrons at once is the mean of its steps. These levels weren't converged in the cell's size or checked against measurements, and a d or f level can depend strongly on the functional from which G₀W₀ starts.", "host's_gap_eV": 2.4, "levels": {"(−1/−2)": {"r²SCAN's_level_as_percent_of_HSE06's_gap": 83, "G₀W₀'s_level_above_its_valence_band_eV": 1.92, "as_percent_of_its_gap": 80, "steps": [{"from_charge": -2, "to_charge": -1, "G₀W₀'s_level_with_the_atoms_held_eV": 1.67, "r²SCAN's_relaxation_energy_eV": 0.28, "change_in_a_larger_supercell_eV": -0.03}]}}}}, "HSE06": {"method": {"name": "HSE06 supercell at one k-point, with the atoms relaxed from where r²SCAN left them after a search in PBEsol, and corrected for its size, with r²SCAN's changes of energy in a larger supercell of 128 atoms", "program": "Our DFT code, after the semilocal runs in VASP 6.6.1, with our own scripts for the search, the relaxations and the size correction", "known_error": "As it's run here, against 9 measured levels of interstitials (all in Si or Ge), this method was 0.13 eV off on average, or 12% of the gap (28% at worst), where guessing mid-gap is 26% off. Any that it didn't find in the gap (2) count as at its edge. That missed our pass mark, since it lacked over a fifth of the levels. It gave no value for 1 more. The tests of the method as it's run here weren't blind: the calculation, and our rules for which values count, were refined after results on those cases had been seen, though nothing was fitted to them."}, "values": {"host_band_gap_eV": 2.09, "stable_charges": [1, 0, -1, -2], "transition_levels": [{"charges": "+1/0", "above_valence_band_eV": 0.58, "below_conduction_band_eV": 1.51}, {"charges": "0/-1", "above_valence_band_eV": 1.37, "below_conduction_band_eV": 0.72}, {"charges": "-1/-2", "above_valence_band_eV": 1.72, "below_conduction_band_eV": 0.37}], "capture_of_a_carrier": {"charge_before": -1, "captures": "hole", "zero_phonon_line_eV": 1.37, "relaxation_energy_eV": 0.51, "mean_phonon_energy_meV": 37, "huang_rhys_factor": null, "classical_barrier_to_nonradiative_capture_eV": 0.37, "emission_peak_if_radiative_eV": 0.87, "emission_width_at_300_K_eV": 0.41}}}, "DD-RSH-CAM": {"method": {"name": "DD-RSH-CAM supercell at one k-point, with the atoms relaxed from where r²SCAN left them after a search in PBEsol, and corrected for its size, with r²SCAN's changes of energy in a larger supercell of 128 atoms", "program": "Our DFT code, after the semilocal runs in VASP 6.6.1, with our own scripts for the search, the relaxations and the size correction", "known_error": "As it's run here, against 9 measured levels of interstitials (all in Si or Ge), this method was 0.23 eV off on average, or 20% of the gap (54% at worst), and mostly too high, where guessing mid-gap is 26% off. Any that it didn't find in the gap (2) count as at its edge. That missed our pass mark, since it lacked over a fifth of the levels. It gave no value for 1 more. The tests of the method as it's run here weren't blind: the calculation, and our rules for which values count, were refined after results on those cases had been seen, though nothing was fitted to them."}, "values": {"host_band_gap_eV": 2.23, "stable_charges": [2, 1, 0, -1, -2], "transition_levels": [{"charges": "+2/+1", "above_valence_band_eV": 0.03, "below_conduction_band_eV": 2.2}, {"charges": "+1/0", "above_valence_band_eV": 0.66, "below_conduction_band_eV": 1.58}, {"charges": "0/-1", "above_valence_band_eV": 1.49, "below_conduction_band_eV": 0.74}, {"charges": "-1/-2", "above_valence_band_eV": 1.8, "below_conduction_band_eV": 0.43}], "capture_of_a_carrier": {"charge_before": -1, "captures": "hole", "zero_phonon_line_eV": 1.49, "relaxation_energy_eV": 0.53, "mean_phonon_energy_meV": 35, "huang_rhys_factor": null, "classical_barrier_to_nonradiative_capture_eV": 0.44, "emission_peak_if_radiative_eV": 0.97, "emission_width_at_300_K_eV": 0.42}}}}, "agreement": "The functionals r²SCAN, HSE06 and DD-RSH-CAM agree that this defect can turn positive (a donor level) or negative (an acceptor level), but not on its charges: in r²SCAN and HSE06 it is stable at a charge of +1, 0, −1 and −2; in DD-RSH-CAM at +2, +1, 0, −1 and −2. A level counts here however deep it is, and needn't dope the crystal. Of the levels that can be compared, (0/−1) differs most: r²SCAN, HSE06 and DD-RSH-CAM put it 74%, 66% and 67% of the way up their gaps, and differ by 8% of the gap. These results aren't independent: the hybrids start from r²SCAN's structures and spins, or from each other's, and try no other charge, and r²SCAN takes HSE06's band edges.", "formation_energy_from_the_elements_in_mid_gap": {"about": "The guest comes from its element at 0 K, and any atom that it replaces returns to its own, so no compound limits their chemical potentials. The Fermi level is in the middle of HSE06's gap, and each method has its own lowest charge there. The elements have r²SCAN's structures and magnetic orders in each method, but for weak moments and moves worth under 0.05 eV, and any change that r²SCAN found in a larger supercell is added in each. Unless it's noted otherwise, the r²SCAN and rev-vdW-DF2 values are VASP's, shifted by our DFT code's difference from it on single points in r²SCAN. The HSE06 value comes from the same code and supercells as its levels, with no dispersion forces. The rev-vdW-DF2 value comes from single points in VASP on r²SCAN's structures and spins, at each charge within 0.5 eV of the lowest in r²SCAN. HSE06's and rev-vdW-DF2's formation energies haven't been checked against measurements.", "r²SCAN": {"program": "VASP, shifted towards our DFT code", "charge": 0, "energy_eV": 4.45}, "HSE06": {"program": "our DFT code", "charge": 0, "energy_eV": 4.67, "by_charge_with_fermi_level_at_valence_band_top_eV": {"+1": 4.1, "0": 4.67, "−1": 6.04, "−2": 7.76}}, "rev-vdW-DF2": {"program": "VASP, shifted towards our DFT code", "charge": 0, "energy_eV": 4.5}, "agreement": {"on_the_sign": "they agree", "spread_eV": 0.22, "spread_as_percent_of_the_mean_size": 5}}, "explaining_quantities": {"about": "These are for the first supercell, and the charges that came out stable, except those whose energy is only an estimate. Each functional relaxes from the last one's structure, and stops once it's predicted to gain under 8 meV more (16 in r²SCAN, after its first step), so distances may be a few hundredths of an Å off its own minimum, or still the last one's. One k-point can split bonds that should be equal, by as much as 6% for a soft centre in a narrow gap, and so a splitting of that size doesn't show a real distortion. A guest's move off its site may be false too. Orbitals are Kohn–Sham ones at the supercell's one k-point, which misses the band edges, and count from that functional's own valence-band top with no correction for the cell's charge, so they aren't transition levels. The nearest atoms needn't all be bonded.", "host_band_edges_on_r²SCAN's_structure_with_the_mean_potentials_aligned": {"r²SCAN": {"valence_band_top_eV": 0.0, "conduction_band_bottom_eV": 1.81}, "HSE06": {"valence_band_top_eV": -0.24, "conduction_band_bottom_eV": 1.85}}, "host_static_permittivity_in_r²SCAN_principal_values": [10.2, 10.2, 10.2], "r²SCAN": {"moments_and_shares": "within VASP's atomic spheres", "by_charge": {"+1": {"nearest_atoms_Å": {"As": [1.81, 3.43], "Al": [1.96, 2.0]}, "largest_move_of_a_host_atom_Å": 0.88, "the_cell's_moment_μB": 1, "moment_on_the_guest_μB": 0.38, "highest_filled_orbital": {"eV": 0.07, "percent_on_the_guest": 37}, "lowest_empty_orbital": {"eV": 0.64, "percent_on_the_guest": 14}}, "0": {"nearest_atoms_Å": {"As": [1.86, 3.32], "Al": [1.92, 1.95]}, "largest_move_of_a_host_atom_Å": 0.76, "the_cell's_moment_μB": 2, "moment_on_the_guest_μB": 0.47, "highest_filled_orbital": {"eV": 0.46, "percent_on_the_guest": 16}, "lowest_empty_orbital": {"eV": 1.44, "percent_on_the_guest": 16}}, "-1": {"nearest_atoms_Å": {"Al": [1.95, 2.02, 2.02], "As": [1.96]}, "largest_move_of_a_host_atom_Å": 1.42, "the_cell's_moment_μB": 1, "moment_on_the_guest_μB": 0.07, "highest_filled_orbital": {"eV": 0.64, "percent_on_the_guest": 12}, "lowest_empty_orbital": {"eV": 1.29, "percent_on_the_guest": 12}}, "-2": {"nearest_atoms_Å": {"Al": [1.91, 1.98, 1.98], "As": [2.06]}, "largest_move_of_a_host_atom_Å": 1.45, "the_cell's_moment_μB": 0, "highest_filled_orbital": {"eV": 0.94, "percent_on_the_guest": 16}, "lowest_empty_orbital": {"eV": 2.47, "percent_on_the_guest": 1}}}}, "HSE06": {"moments_and_shares": "Hirshfeld's and Voronoi's, in our DFT code", "by_charge": {"+1": {"nearest_atoms_Å": {"As": [1.8, 3.44], "Al": [1.97, 2.0]}, "largest_move_of_a_host_atom_Å": 0.87, "the_cell's_moment_μB": 1, "moment_on_the_guest_μB": 0.55, "highest_filled_orbital": {"eV": 0.02, "percent_on_the_guest": 30}, "lowest_empty_orbital": {"eV": 1.11, "percent_on_the_guest": 12}}, "0": {"nearest_atoms_Å": {"As": [1.85, 3.33], "Al": [1.92, 1.95]}, "largest_move_of_a_host_atom_Å": 0.77, "the_cell's_moment_μB": 2, "moment_on_the_guest_μB": 0.69, "highest_filled_orbital": {"eV": 0.42, "percent_on_the_guest": 12}, "lowest_empty_orbital": {"eV": 1.89, "percent_on_the_guest": 12}}, "-1": {"nearest_atoms_Å": {"Al": [1.95, 2.02, 2.02], "As": [1.95]}, "largest_move_of_a_host_atom_Å": 1.41, "the_cell's_moment_μB": 1, "moment_on_the_guest_μB": 0.12, "highest_filled_orbital": {"eV": 0.57, "percent_on_the_guest": 10}, "lowest_empty_orbital": {"eV": 1.69, "percent_on_the_guest": 10}}, "-2": {"nearest_atoms_Å": {"Al": [1.91, 1.97, 1.98], "As": [2.05]}, "largest_move_of_a_host_atom_Å": 1.44, "the_cell's_moment_μB": 0, "highest_filled_orbital": {"eV": 0.9, "percent_on_the_guest": 12}, "lowest_empty_orbital": {"eV": 2.79, "percent_on_the_guest": 1}}}}, "DD-RSH-CAM": {"moments_and_shares": "Hirshfeld's and Voronoi's, in our DFT code", "by_charge": {"+2": {"nearest_atoms_Å": {"As": [1.76], "Al": [2.03, 2.05, 3.5]}, "largest_move_of_a_host_atom_Å": 1.03, "the_cell's_moment_μB": 0, "highest_filled_orbital": {"eV": -0.25, "percent_on_the_guest": 0}, "lowest_empty_orbital": {"eV": 1.14, "percent_on_the_guest": 19}}, "+1": {"nearest_atoms_Å": {"As": [1.8, 3.44], "Al": [1.96, 2.0]}, "largest_move_of_a_host_atom_Å": 0.86, "the_cell's_moment_μB": 1, "moment_on_the_guest_μB": 0.57, "highest_filled_orbital": {"eV": -0.03, "percent_on_the_guest": 29}, "lowest_empty_orbital": {"eV": 1.28, "percent_on_the_guest": 11}}, "0": {"nearest_atoms_Å": {"As": [1.85, 3.33], "Al": [1.92, 1.95]}, "largest_move_of_a_host_atom_Å": 0.76, "the_cell's_moment_μB": 2, "moment_on_the_guest_μB": 0.7, "highest_filled_orbital": {"eV": 0.41, "percent_on_the_guest": 11}, "lowest_empty_orbital": {"eV": 2.05, "percent_on_the_guest": 11}}, "-1": {"nearest_atoms_Å": {"Al": [1.95, 2.02, 2.02], "As": [1.95]}, "largest_move_of_a_host_atom_Å": 1.41, "the_cell's_moment_μB": 1, "moment_on_the_guest_μB": 0.12, "highest_filled_orbital": {"eV": 0.58, "percent_on_the_guest": 10}, "lowest_empty_orbital": {"eV": 1.86, "percent_on_the_guest": 10}}, "-2": {"nearest_atoms_Å": {"Al": [1.91, 1.97, 1.98], "As": [2.05]}, "largest_move_of_a_host_atom_Å": 1.44, "the_cell's_moment_μB": 0, "highest_filled_orbital": {"eV": 0.9, "percent_on_the_guest": 12}, "lowest_empty_orbital": {"eV": 2.93, "percent_on_the_guest": 1}}}}}, "structure": {"host": {"relaxed_in": "r²SCAN", "relaxed_by": "our DFT code", "cell": {"a": 5.679}, "sites": [["Al", "4a", 0, 0, 0], ["As", "4c", 0.25, 0.25, 0.25]], "starting_structure": "a measured one from the Crystallography Open Database"}, "defect_in_r²SCAN": {"supercell_vectors_Å": [[-8.518, 0.0, 8.518], [0.0, 8.518, 8.518], [-8.518, 8.518, 0.0]], "the_16_nearest_atoms_from_the_guest_by_charge_Å": {"+1": [["As", 1.8, -0.11, -0.05], ["Al", -0.69, 1.31, 1.29], ["Al", -0.66, -1.36, -1.3], ["As", -1.96, -0.07, 2.82], ["As", -1.96, 2.83, -0.09], ["Al", 2.64, 1.58, -1.61], ["As", -1.96, 0.01, -2.87], ["As", -1.96, -2.89, 0.04], ["Al", 2.62, -1.73, 1.58], ["As", 0.85, 2.74, 2.73], ["Al", -3.41, 1.41, -1.47], ["Al", -3.4, -1.48, 1.43], ["As", 0.88, -2.78, -2.75], ["As", 0.93, 2.8, -2.84], ["As", 0.92, -2.89, 2.82], ["Al", -0.49, -1.44, 4.23]], "0": [["As", 1.83, -0.15, -0.31], ["Al", -0.51, 1.34, 1.28], ["Al", -0.5, -1.3, -1.37], ["As", -1.8, -0.03, 2.79], ["As", -1.76, 2.88, -0.13], ["As", -1.79, -2.87, -0.05], ["As", -1.76, 0.06, -2.96], ["Al", 2.75, -1.54, 1.44], ["Al", 2.76, 1.58, -1.68], ["Al", -3.2, -1.44, 1.36], ["Al", -3.18, 1.46, -1.53], ["As", 1.04, 2.77, 2.68], ["As", 1.11, -2.8, 2.73], ["As", 1.05, -2.74, -2.82], ["As", 1.12, 2.87, -2.94], ["Al", -0.31, -1.4, 4.17]], "-1": [["Al", 0.91, 1.49, -0.86], ["As", -1.43, 0.18, 1.33], ["Al", -1.46, -1.02, -0.95], ["Al", 0.99, -0.97, 1.48], ["As", 2.41, 0.32, -2.38], ["As", -0.3, -2.52, -2.47], ["As", 2.5, -2.52, 0.35], ["Al", -2.08, 2.18, 2.26], ["As", -3.12, 0.29, -2.37], ["As", -0.36, 3.13, -2.36], ["As", 2.37, 3.11, 0.4], ["As", 2.41, 0.31, 3.16], ["As", -0.36, -2.42, 3.15], ["As", -3.17, -2.5, 0.32], ["Al", 1.1, -1.11, -3.89], ["Al", 3.92, -1.1, -1.06]], "-2": [["Al", 0.82, 1.51, -0.83], ["Al", 0.86, -0.91, 1.53], ["Al", -1.54, -0.91, -0.85], ["As", -1.45, 0.15, 1.46], ["As", 2.33, 0.35, -2.36], ["As", 2.4, -2.47, 0.4], ["As", -0.42, -2.47, -2.41], ["Al", -2.18, 2.18, 2.16], ["As", 2.29, 3.14, 0.43], ["As", -0.44, 3.14, -2.3], ["As", 2.32, 0.34, 3.2], ["As", -3.22, 0.34, -2.33], ["As", -0.38, -2.48, 3.22], ["As", -3.23, -2.47, 0.38], ["Al", 3.82, -1.08, -1.02], ["Al", 1.0, -1.08, -3.84]]}}}, "notes": {"on all the methods": ["Charges from +4 to −2 were calculated, in a supercell of 54 atoms whose images lie 12.0 Å apart. There, at one mean-value k-point, away from Γ, VASP relaxed 102 defect structures with PBEsol, and then, with r²SCAN, the best at each charge that the defect held. A relaxation stops, often at its first step in the second functional, once it is predicted to gain under 4 meV more in the first or 8 meV in the second (16 after its first step), and that gain is counted. One that runs out of steps may have up to 50 meV left. The size correction (after Kumagai and Oba) uses a static permittivity of 10.3. Of the structures in PBEsol, 52 began from random places, at charges of +2, +1, 0, −1 and −2. Where PBEsol left other forms near the best there, the lowest few were relaxed in r²SCAN too. Last, five in PBEsol began from the best structure of a nearby charge. That stage, with its finds carried to nearby charges, lowered the first supercell's own state by 0.48 eV at 0. Since the first supercell's size can decide between close structures, one more of them, at a charge of +2, was relaxed in r²SCAN in a larger one too. No clearly lower state came of that.", "Only its likeliest places and some random ones were calculated, so a lower one may have been missed.", "A guest that takes a host atom's site, and leaves that atom between the others, can count as this defect too, but the search often misses such forms. The values aren't compared with those of the two as separate defects, which may cost less.", "Only the nearest neighbours are listed, so longer bonds may be left out.", "Every value leaves out spin–orbit coupling, which in r²SCAN narrows the host's gap by 0.09 eV (5%).", "The host was relaxed with its symmetry kept. On a coarser k-mesh that both codes took, VASP's gap with the supercell's PAW files differs from our DFT code's in HSE06 by +0.011 eV (+0.5%), and in DD-RSH-CAM by +0.055 eV (+2.5%). The conduction-band bottom is set by our DFT code's gap, so depths below it from VASP's cells would change by as much against VASP's own.", "DD-RSH-CAM's share of exact exchange comes from the electronic permittivity in r²SCAN, and wasn't made self-consistent. Fitted to the screening in the random-phase approximation on r²SCAN's bands, its inverse range is 1.19 Å⁻¹.", "The search can still miss a lower structure. In 91 settled defects of a random sample, twelve further random starting structures at each charge that they held lowered the least energy at some Fermi level by over 0.1 eV in 11, in r²SCAN's first supercell. The median of those falls was 0.4 eV (17% of the gap), and the largest 1.9 eV. Counting unstable charges too, 27 of 424 states fell by over 0.1 eV. This record's values include no such further random structures.", "At a charge of 0, the stage with random starts replaced the search's earlier state, for a gain of under 0.5 eV. That earlier state didn't go on to any larger supercell or hybrid, where it could be the lower. ", "To scale any error here, 0.1 eV is 4.8% of this crystal's gap in HSE06. The tests and other runs of ours that the methods' notes cite mostly used earlier builds of the programs."], "on r²SCAN": ["Aligned by the mean electrostatic potential, HSE06's valence-band top lies 0.24 eV below r²SCAN's, and its conduction-band bottom 0.05 eV above r²SCAN's, whose gap is 1.81 eV with the supercell's settings. Unless it is said below, a deep level stays put while those edges move, so its depth changes by that edge's shift.", "With r²SCAN, VASP also relaxed the states that are stable or nearly so in a larger supercell, of 128 atoms whose images lie 16.1 Å apart, and corrected them likewise. That changed their energies by −0.01 eV at +2, −0.02 eV at +1, −0.05 eV at 0, +0.04 eV at −1 and +0.01 eV at −2. The results include those changes, while the structures and the relaxation that follows a capture are the first cell's. Any other charge takes the change of the nearest one that was repeated. Counting from the valence-band top, the first cell alone gave (+1/0) at 0.63 eV; (0/−1) at 1.46 eV; (−1/−2) at 1.77 eV.", "At a charge of +1, with one unpaired electron and 70% of the atoms' spin on one C, it has 1 As at 1.81 Å and 2 Al at 1.96 to 2.00 Å, and one As atom has moved 0.9 Å away from it. At a charge of 0, with two unpaired electrons and 74% of the atoms' spin on one C and one As, it has 1 As at 1.86 Å and 2 Al at 1.92 to 1.95 Å, and one As atom has moved 0.8 Å away from it. At a charge of −1, with one unpaired electron and 55% of the atoms' spin on one As, it has 3 Al at 1.95 to 2.02 Å and 1 As at 1.96 Å, and one As atom has moved 1.4 Å away from it. At a charge of −2, it has 3 Al at 1.91 to 1.98 Å and 1 As at 2.06 Å, and one As atom has moved 1.5 Å away from it.", "At a charge of +1 the defect can capture an electron from the conduction-band bottom, which frees 1.50 eV. The atoms then move, by 2.6 amu^½ Å in mass-weighted distance, and give 0.25 eV to phonons, so the emission peaks at 1.25 eV. Of that relaxation, 0.05 eV is the correction for the cell's size, mostly for the ions' polarisation beyond it. The motion and its forces are only those within the cell. By the forces that set off that motion, the phonons' mean energy is 55 meV. That makes the band 0.27 eV wide at half its height in the cold, and 0.31 eV at 300 K. The two states' parabolas cross 1.6 eV up, which is the classical barrier to capture without light. Any error in HSE06's gap passes into these energies. Stiff modes rule the phonons' mean energy, and far softer ones the atoms' motion, so that Huang–Rhys factor can't be trusted. In our tests of an earlier version of this method in GaN, emission peaks were 0.15 to 0.9 eV too low, or 4 to 26% of its gap.", "With the Fermi level at the valence-band top, the formation energy is 6.09 eV at a charge of +4. By these runs that charge is never stable, and in a larger cell the defect may not keep it.", "The charge −1 is stable by only 0.09 eV, which is within this method's error, so it may not be stable at all.", "The chemical potentials rest on energies at 0 K in r²SCAN, by our DFT code, of the elements, the host and any competing phases, each relaxed within its symmetry and searched for lower magnetic states in small cells. Those phases were picked from lists of known and predicted crystals by earlier calculations and learned potentials' estimates, so one may have been missed. Unmeasured cells that seem to be only the host with a little of the guest weren't counted."], "on HSE06": ["Our DFT code then relaxed the perfect cell and seven of the defect's structures in HSE06, on the same lattice. The perfect cell's atoms hardly moved. The valence-band top is the perfect cell's highest level, moved by HSE06's step from its k-point to the true top, and the gap of 2.1 eV is HSE06's by our DFT code.", "At each structure's end our DFT code searched for a lower electronic state, with the net spin free. The atoms were held in that search, so it can miss a state that is lower only once they have moved. For the states that count it found none more than 0.03 eV lower.", "With r²SCAN, VASP also relaxed the states that are stable or nearly so in a larger supercell, of 128 atoms whose images lie 16.1 Å apart, and corrected them likewise. That changed their energies by −0.01 eV at +2, −0.02 eV at +1, −0.05 eV at 0, +0.04 eV at −1 and +0.01 eV at −2. HSE06 wasn't run in that cell, and its energies at those charges are given the same changes. Any other charge takes the change of the nearest one that was repeated.", "As the Fermi level rises through the gap, the defect's charge goes from +1 to 0, then −1, then −2. (+1/0) lies 0.58 eV above the valence-band top and 1.51 eV below the conduction-band bottom. (0/−1) lies 1.37 eV above the valence-band top and 0.72 eV below the conduction-band bottom. (−1/−2) lies 1.72 eV above the valence-band top and 0.37 eV below the conduction-band bottom.", "Counting from the valence-band top, the study from r²SCAN's energies, in the same gap, has (+1/0) at 0.59 eV; (0/−1) at 1.55 eV; (−1/−2) at 1.74 eV.", "At a charge of +1, with one unpaired electron and 55% of the atoms' spin on one C, it has 1 As at 1.80 Å and 2 Al at 1.97 to 2.00 Å, and one As atom has moved 0.9 Å away from it. At a charge of 0, with two unpaired electrons and 63% of the atoms' spin on one C and one As, it has 1 As at 1.85 Å and 2 Al at 1.92 to 1.95 Å, and one As atom has moved 0.8 Å away from it. At a charge of −1, with one unpaired electron and 44% of the atoms' spin on one As, it has 3 Al at 1.95 to 2.02 Å and 1 As at 1.95 Å, and one As atom has moved 1.4 Å away from it. At a charge of −2, it has 3 Al at 1.91 to 1.98 Å and 1 As at 2.05 Å, and one As atom has moved 1.4 Å away from it.", "The defect's own relaxation in HSE06 gained 0.07 eV at +4, 0.02 eV at +2, 0.01 eV at +1, 0.01 eV at 0, 0.01 eV at −1 and 0.01 eV at −2.", "At a charge of −1 the defect can capture a hole from the valence-band top, which frees 1.37 eV. The atoms then move, by 10.0 amu^½ Å in mass-weighted distance, and give 0.51 eV to phonons, so the emission peaks at 0.87 eV. Of that relaxation, 0.04 eV is the correction for the cell's size, mostly for the ions' polarisation beyond it. The motion and its forces are only those within the cell. By the forces that set off that motion, the phonons' mean energy is 37 meV. That makes the band 0.32 eV wide at half its height in the cold, and 0.41 eV at 300 K. The two states' parabolas cross 0.37 eV up, which is the classical barrier to capture without light. Any error in HSE06's gap passes into these energies. Stiff modes rule the phonons' mean energy, and far softer ones the atoms' motion, so that Huang–Rhys factor can't be trusted. This hybrid's light, as it's calculated here, wasn't checked against measurement.", "The search can miss holes that are trapped on separate anions, and the hybrid was given a further start for them only where its notes say so, on one choice of atoms. So a state with several holes may lie lower than any here, by some tenths of an eV or more, which would move or add levels on the valence band's side."], "on DD-RSH-CAM": ["Our DFT code then relaxed the perfect cell and seven of the defect's structures in DD-RSH-CAM, on the same lattice. The perfect cell's atoms hardly moved. The valence-band top is the perfect cell's highest level, moved by DD-RSH-CAM's step from its k-point to the true top, and the gap of 2.2 eV is DD-RSH-CAM's by our DFT code. DD-RSH-CAM's share of exact exchange falls from 100% at short range to 12% at long range, which is the inverse of the crystal's electronic permittivity, and is half way between at 0.4 Å.", "At each structure's end our DFT code searched for a lower electronic state, with the net spin free. The atoms were held in that search, so it can miss a state that is lower only once they have moved. For the states that count it found none more than 0.03 eV lower.", "With r²SCAN, VASP also relaxed the states that are stable or nearly so in a larger supercell, of 128 atoms whose images lie 16.1 Å apart, and corrected them likewise. That changed their energies by −0.01 eV at +2, −0.02 eV at +1, −0.05 eV at 0, +0.04 eV at −1 and +0.01 eV at −2. DD-RSH-CAM wasn't run in that cell, and its energies at those charges are given the same changes. Any other charge takes the change of the nearest one that was repeated.", "As the Fermi level rises through the gap, the defect's charge goes from +2 to +1, then 0, then −1, then −2. (+2/+1) lies 0.03 eV above the valence-band top and 2.20 eV below the conduction-band bottom. (+1/0) lies 0.66 eV above the valence-band top and 1.58 eV below the conduction-band bottom. (0/−1) lies 1.49 eV above the valence-band top and 0.74 eV below the conduction-band bottom. (−1/−2) lies 1.80 eV above the valence-band top and 0.43 eV below the conduction-band bottom.", "Counting from the valence-band top, the study from r²SCAN's energies, in HSE06's gap of 2.1 eV, has (+1/0) at 0.59 eV; (0/−1) at 1.55 eV; (−1/−2) at 1.74 eV. That puts (+1/0) 1.50 eV, (0/−1) 0.54 eV and (−1/−2) 0.35 eV below HSE06's conduction-band bottom.", "At a charge of +2, it has 1 As at 1.76 Å and 2 Al at 2.04 Å, and one As atom has moved 1.0 Å away from it. At a charge of +1, with one unpaired electron and 57% of the atoms' spin on one C, it has 1 As at 1.80 Å and 2 Al at 1.96 to 2.00 Å, and one As atom has moved 0.9 Å away from it. At a charge of 0, with two unpaired electrons and 63% of the atoms' spin on one C and one As, it has 1 As at 1.85 Å and 2 Al at 1.92 to 1.95 Å, and one As atom has moved 0.8 Å away from it. At a charge of −1, with one unpaired electron and 43% of the atoms' spin on one As, it has 3 Al at 1.95 to 2.02 Å and 1 As at 1.95 Å, and one As atom has moved 1.4 Å away from it. At a charge of −2, it has 3 Al at 1.91 to 1.98 Å and 1 As at 2.05 Å, and one As atom has moved 1.4 Å away from it.", "The defect's own relaxation in DD-RSH-CAM gained 0.06 eV at +4, 0.01 eV at +2, 0.01 eV at +1, 0.01 eV at 0, 0.01 eV at −1 and 0.01 eV at −2.", "At a charge of −1 the defect can capture a hole from the valence-band top, which frees 1.49 eV. The atoms then move, by 10.0 amu^½ Å in mass-weighted distance, and give 0.53 eV to phonons, so the emission peaks at 0.97 eV. Of that relaxation, 0.04 eV is the correction for the cell's size, mostly for the ions' polarisation beyond it. The motion and its forces are only those within the cell. By the forces that set off that motion, the phonons' mean energy is 35 meV. That makes the band 0.32 eV wide at half its height in the cold, and 0.42 eV at 300 K. The two states' parabolas cross 0.44 eV up, which is the classical barrier to capture without light. Any error in DD-RSH-CAM's gap passes into these energies. Stiff modes rule the phonons' mean energy, and far softer ones the atoms' motion, so that Huang–Rhys factor can't be trusted. This hybrid's light, as it's calculated here, wasn't checked against measurement.", "That near the valence-band top, and at so high a charge, (+2/+1) may not lie in the gap at all, given the error of the correction for the cell's size.", "The search can miss holes that are trapped on separate anions, and the hybrid was given a further start for them only where its notes say so, on one choice of atoms. So a state with several holes may lie lower than any here, by some tenths of an eV or more, which would move or add levels on the valence band's side."]}, "run_times": ["HSE06 single point, with a search for lower states, in our DFT code, 2 runs (54 to 55 atoms): 189 to 230 s each on 8 vCPUs (AMD EPYC).", "HSE06 relaxation, with a search for lower states, in our DFT code, 9 runs (54 to 55 atoms): 86 to 1,893 s each on 8 vCPUs (AMD EPYC, Intel Xeon).", "HSE06 band edges of the host in our DFT code (2 atoms): 9 s on 16 vCPUs (Intel Xeon).", "DD-RSH-CAM single point, with a search for lower states, in our DFT code, 2 runs (54 to 55 atoms): 197 to 468 s each on 8 vCPUs (AMD EPYC, Intel Xeon).", "DD-RSH-CAM relaxation, with a search for lower states, in our DFT code, 9 runs (54 to 55 atoms): 96 to 2,478 s each on 8 vCPUs (AMD EPYC, Intel Xeon).", "DD-RSH-CAM band edges of the host in our DFT code (2 atoms): 14 s on 16 vCPUs (Intel Xeon).", "HSE06 single point of a reference in our DFT code (4 atoms): 16 s on 8 vCPUs (AMD EPYC).", "r²SCAN single point, with a search for lower states, in our DFT code, 5 runs (54 to 55 atoms): 31 to 82 s each on 8 vCPUs (AMD EPYC, Intel Xeon).", "r²SCAN single point of a reference in our DFT code (4 atoms): 4 s on 8 vCPUs (AMD EPYC).", "G₀W₀ of the host in our DFT code (2 atoms): 13 s on 16 vCPUs (Intel Xeon).", "G₀W₀ of a doped supercell in our DFT code (55 atoms): 77 s on 16 vCPUs (Intel Xeon)."]}